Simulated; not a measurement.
{"formula": "ICl", "space_group": "P2_1/c", "property": "relaxed structure and formation energy", "method": {"name": "r²SCAN+rVV10", "program": "dft", "known_error": "On crystals of molecules or chains in our tests, it missed measured formation enthalpies by 0.07 eV per atom and volumes by 3% on average. Its competing phases and elements may have used any of our builds. Put on one zero, their energies agreed within 0.13 meV per atom in nine of ten, but about one magnetic run in fifty ended in another state."}, "notes": ["A learned potential took the relaxation's first steps, and DFT finished it. No distortion of lower symmetry was looked for, except any that an order of spins or orbitals brings, so the crystal may be unstable against one.", "The values with spin–orbit coupling rest on a further run, with no atom moved. All the others leave it out.", "The hull is built from a list of measured and predicted phases of these elements, in the same method. Most of those were relaxed by a learned potential and then loosely by DFT, which in a few left the potential's cell as it was.", "A label such as I1 counts that element's sites, in the structure's order.", "The formation energy is relative to solid I₂ and Cl₂ molecules.", "The gap of a halide in r²SCAN+rVV10 is typically 25 to 35% too narrow, by our tests."], "structure": {"cell": {"a": 8.884, "b": 8.109, "c": 7.385, "beta": 91.13}, "sites": [["I", "4e", 0.0254, 0.1176, 0.2571], ["I", "4e", 0.3116, 0.0218, 0.1151], ["Cl", "4e", 0.2347, 0.6942, 0.1214], ["Cl", "4e", 0.4015, 0.1979, 0.5963]], "relaxed_in": "r²SCAN+rVV10", "before_relaxation": {"source": "a calculated one from the Materials Project", "space_group": "P2_1/c", "cell": {"a": 9.039, "b": 8.289, "c": 7.734, "beta": 90.22}, "sites": [["I", "4e", 0.019, 0.1174, 0.2545], ["I", "4e", 0.3079, 0.0228, 0.1283], ["Cl", "4e", 0.2364, 0.6982, 0.1343], ["Cl", "4e", 0.3928, 0.2034, 0.6072]]}}, "values": {"formation_energy_eV_per_atom": -0.247, "energy_above_hull_meV_per_atom": 0, "cohesive_energy_eV_per_atom": 1.63, "band_gap_eV": 1.56, "gap_is_direct": false, "least_direct_gap_eV": 1.7, "density_g_per_cm3": 4.05, "volume_Å3_per_atom": 33.25, "magnetic_order": "none", "formation_energy_with_spin_orbit_eV_per_atom": -0.255, "band_gap_with_spin_orbit_eV": 1.48, "least_direct_gap_with_spin_orbit_eV": 1.64, "dimensions_of_bonding": 1, "is_polar": false, "nearest_neighbours_Å": {"I–Cl": 2.41}, "neighbours": {"I1": "1 Cl at 2.57 Å and 1 I at 2.88 Å (Cl–I–I 178°)", "I2": "2 Cl at 2.41 and 2.74 Å and 1 I at 2.88 Å", "Cl1": "2 I at 2.57 and 2.74 Å (118° apart)", "Cl2": "1 I at 2.41 Å"}, "lowest_mixture_of_other_formulas": [{"formula": "I3Cl", "space_group": "Pmmn", "share_of_atoms": 0.5, "formation_energy_eV_per_atom": -0.137, "structure_is_by_analogy": true}, {"formula": "ICl3", "space_group": "P-1", "share_of_atoms": 0.5, "formation_energy_eV_per_atom": -0.355, "structure_is_from": "the Materials Project"}], "energy_above_that_mixture_meV_per_atom": -1}, "measured": ["Measured: density 3.85 g/cm³ (298 K).", "Measured: density 3.66 g/cm³ (β, 273 K).", "Measured: formation enthalpy -8 kcal/mol (298 K).", "Measured: formation enthalpy -8.44 kcal/mol (α, 298 K).", "Measured: formation enthalpy -0.181 eV/atom (monoclinic).", "Measured: volume 35.72 Å³/atom (diffraction)."], "notes_on_the_results": {"notes": ["The strongest bonds, judged by their lengths, form chains, and the shortest contact between those is Cl–Cl at 3.64 Å.", "Another structure of this formula, a measured one (COD 9008992) in space group P2_1/c too, lies 4 meV per atom below the crystal, which counts as a tie, and has nearly the same volume.", "No moments survive from a start with parallel spins.", "The band gap is indirect, from Γ to a point near k = (0.5, 0.43, 0). The least direct gap lies at a point near k = (0.47, 0.43, −0.08). Here k is in the reciprocal axes of the conventional cell."]}, "run_times": {"relaxation_and_ground_state": ["The learned potential PET-MAD, first guess at the structure, which DFT may not use (16 atoms): 18 s on 4 vCPUs (AMD EPYC).", "r²SCAN+rVV10 single point (16 atoms, 3×3×3 k-mesh, spin-polarised): 9 s on 16 vCPUs (AMD EPYC).", "r²SCAN+rVV10 single point (16 atoms, 12 k-points): 13 s on 4 vCPUs (AMD EPYC).", "r²SCAN+rVV10 relaxation, 2 runs (16 atoms): 12 s (72 k-points, 2 steps) and 20 s (3×3×3 k-mesh, 11 steps) on 16 vCPUs (AMD EPYC).", "r²SCAN+rVV10 single point with band energies, 3 runs (16 atoms, 3×3×3 k-mesh): from 9 s (bands at 33 k-points) to 18 s (bands at 82 k-points) on 16 vCPUs (AMD EPYC), summing to 40 s.", "r²SCAN+rVV10+SOC single point with band energies (16 atoms, 12 k-points, bands at 15 k-points): 20 s on 16 vCPUs (AMD EPYC).", "Together these used 29 vCPU-minutes."]}}